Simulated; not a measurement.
{"material": "Al0.75Sc0.25N with Ga on 16.7% of the cation sites, as a (0001) film at -1% biaxial strain", "series": ["Al0.75Sc0.25N with 8 X on cation sites, in a cell of 48 formula units, as a film at -1% strain: the element X changes", "Al0.75Sc0.25N with n Ga on cation sites, in a cell of 48 formula units, as a film at -1% strain: the number n changes", "Al0.75Sc0.25N with 8 Ga on cation sites, in a cell of 48 formula units, as a film: the strain changes"], "method": "Plane-wave PAW DFT in our DFT code, with static nuclei, in a neutral periodic cell of 48 formula units, Al28Sc12Ga8N48. Structures were searched with the learned potential PET-MAD, which also proposed the steps, and relaxed on r²SCAN+rVV10's forces at the k-point (¼, ¼, ¼). Values in r²SCAN, PBEsol and LDA are each relaxed again in that functional, on its own lattice, and HSE06's are single points on the r²SCAN+rVV10 structures. Energies, gaps and charges are taken on four k-points that include Γ, after a search for lower electronic states, which also tries spin in the main method, and in the others if the gap is narrow. A gap is between the last filled and the first empty level there, a defect's included. The smooth cutoff is centred at 570 eV, or 510 eV in HSE06. The film is a bulk cell with no surfaces, whose plane is held at this strain from the same composition's stress-free wurtzite phase (positive is tensile). Its height is free. The cations are in one fixed quasi-random arrangement. Coordinations are Hoppe's effective ones, with their weighted bond lengths. The dopants' and vacancies' sites aren't searched again in the reversed state, so it can differ in energy. Uniform reversal is a climbing elastic band on which the columns of atoms along c are held in step. The atoms are otherwise free. A barrier is its top over the starting state. That top wasn't tested for a second unstable direction, so a lower way may lie beside it. The polarisation is half the charge that a reversal moves along c, by Berry phases. Those phases, and the images' and the reversed state's energies, are at (¼, ¼, ¼). The steepest slope is the field along c at which the band's own path would run downhill throughout. Nothing is relaxed in a field, so it only estimates the intrinsic coercive field. Real films switch by nuclei and moving walls, at lower fields. The free path holds no atoms, and its barrier depends on the cell's size. It was searched with PET-MAD, on which its way between the saddles rests. The other methods have only the saddle that is highest in the main one.", "known_errors": ["The checks against measurements give mean differences, for r²SCAN+rVV10 unless another method is named. Our marks were set beforehand. A value's is in brackets, and changes between compositions or stresses have to be within 50% of their size, with 80% going the right way.", "The polarisation, against the remanent one of AlScN, AlBN, AlYN, AlGdN, GaScN and ZnMgO films: 7% off on 15 values (mark 10%); the changes are 37% off; 6 of 6 go the right way. This met our marks.", "The steepest slope of a uniform reversal's energy against its polarisation, in stress-free cells, against alloy films' coercive fields: 4.0 times as large on 9 values (mark 50%). This missed our marks. In clamped AlScN it's 6 times. Films switch by nuclei and moving walls.", "That slope's relative changes, against those of coercive fields: the changes are 39% off; 12 of 14 go the right way. This met our marks.", "Barriers have no measured values. Other dopants weren't checked, nor the effects of vacancies.", "VASP's r²SCAN+rVV10 differs by 1% on 6 barriers (of 228 meV per formula unit on average).", "In undoped crystals, on 24 barriers (of 409 meV per formula unit on average), the differences from the RPA are 3% for r²SCAN+rVV10, 4% for r²SCAN, 8% for PBEsol, 4% for LDA and 2% for HSE06.", "The free path is searched twice, the second time harder, and the lower sound one is kept. ", "Our DFT code warns that the Berry phases' mesh is coarse, but 2×2×4 k-points changed 7 polarisations by 0.2% at most.", "Another quasi-random arrangement of the dopants changed 12 uniform barriers by 4% on average, and 19 meV per formula unit at most."], "starting_state": {"r²SCAN+rVV10": {"a_A": 3.195, "c_A": 5.1, "c_over_a": 1.596, "mean_u": 0.384, "least_and_most_buckling_of_a_column_A": [0.4, 0.68], "volume_per_cation_site_A3": 22.55, "by_element": {"Al": {"coordination": 4.0, "bond_A": 1.893, "bader_charge_e": 2.5}, "Ga": {"coordination": 4.0, "bond_A": 1.949, "bader_charge_e": 1.65}, "Sc": {"coordination": 4.0, "bond_A": 2.064, "bader_charge_e": 1.88}, "N": {"coordination": 3.8, "bond_A": 1.931, "bader_charge_e": -2.2}}, "mean_stress_in_the_plane_GPa": -3.6}, "gap_eV": {"r²SCAN+rVV10": 4.04, "HSE06": 4.91}}, "uniform_reversal": {"by the layered hexagonal structure": {"motion": "Each buckled layer flattens, and buckles the other way.", "barrier_meV_per_formula_unit": {"r²SCAN+rVV10": 404.2, "r²SCAN": 410.0, "PBEsol": 364.2, "LDA": 369.6, "HSE06": 403.3}, "polarisation_uC_per_cm2": {"r²SCAN+rVV10": 124.7, "r²SCAN": 124.7, "PBEsol": 124.2, "LDA": 125.9}, "steepest_slope_as_a_field_there_and_back_MV_per_cm": {"r²SCAN+rVV10": [32.8, 32.6], "r²SCAN": [32.9, 32.8], "PBEsol": [29.8, 29.7], "LDA": [31.0, 30.9]}, "reversed_state's_energy_meV_per_formula_unit": {"r²SCAN+rVV10": 4.8, "r²SCAN": 4.7, "PBEsol": 4.0, "LDA": 4.2}, "r²SCAN+rVV10": {"anions'_mean_travel_against_the_cations_A": 1.185, "effective_charge_of_an_anion_over_that_travel_e": -2.96, "images": {"charge_switched_uC_per_cm2": [0.0, 6.8, 18.4, 37.0, 62.8, 93.0, 125.0, 156.3, 186.3, 212.3, 231.1, 242.7, 249.5], "energy_meV_per_formula_unit": [0.0, 16.1, 64.7, 148.8, 261.7, 363.6, 403.9, 365.3, 265.6, 152.6, 68.3, 20.3, 4.8], "largest_force_left_eV_per_A": 0.03}}, "top": {"r²SCAN+rVV10": {"a_A": 3.195, "c_A": 4.62, "c_over_a": 1.446, "mean_u": 0.5004, "least_and_most_buckling_of_a_column_A": [-0.01, 0.01], "volume_per_cation_site_A3": 20.43, "by_element": {"Al": {"coordination": 3.2, "bond_A": 1.813, "bader_charge_e": 2.52}, "Ga": {"coordination": 3.1, "bond_A": 1.839, "bader_charge_e": 1.7}, "Sc": {"coordination": 4.1, "bond_A": 2.018, "bader_charge_e": 1.85}, "N": {"coordination": 3.2, "bond_A": 1.854, "bader_charge_e": -2.21}}, "mean_stress_in_the_plane_GPa": -33.7}, "gap_eV": {"r²SCAN+rVV10": 2.27, "HSE06": 3.06}}}}, "lowest_free_path_found": {"search": "PET-MAD relaxed 10 paths, towards 1 reversed state. The one that was kept, by its r²SCAN+rVV10 top, began as the route by the layered hexagonal structure, taken by single columns. It has 22 high summits in PET-MAD, of which r²SCAN+rVV10 refined 1.", "barrier_meV_per_formula_unit": {"r²SCAN+rVV10": 88.7, "r²SCAN": 84.3, "PBEsol": 84.1, "LDA": 88.6, "HSE06": 82.6}, "r²SCAN+rVV10": {"barrier_eV_per_cell": 4.26, "barrier_over_the_lowest_uniform_one": 0.22, "columns_at_the_top": {"under a fifth of the way": 7, "on their way": 1, "over four fifths of the way": 16}}, "top": {"r²SCAN+rVV10": {"a_A": 3.195, "c_A": 5.193, "c_over_a": 1.625, "mean_u": 0.5425, "least_and_most_buckling_of_a_column_A": [-0.72, 0.69], "volume_per_cation_site_A3": 22.96, "by_element": {"Al": {"coordination": 3.9, "bond_A": 1.885, "bader_charge_e": 2.5}, "Ga": {"coordination": 3.9, "bond_A": 1.944, "bader_charge_e": 1.65}, "Sc": {"coordination": 4.0, "bond_A": 2.06, "bader_charge_e": 1.89}, "N": {"coordination": 3.8, "bond_A": 1.925, "bader_charge_e": -2.2}}, "mean_stress_in_the_plane_GPa": -4.5}, "gap_eV": {"r²SCAN+rVV10": 3.39, "HSE06": 4.2}}}, "changes": {"from": "Al0.75Sc0.25N with Ga on 16.7% of the cation sites, as a (0001) film at 0% biaxial strain", "the barrier to uniform reversal by the layered hexagonal structure, in meV per formula unit": {"r²SCAN+rVV10": 72.7, "r²SCAN": 71.0, "PBEsol": 71.1, "LDA": 74.4, "HSE06": 71.5, "methods_agree_on_the_sign": "yes"}, "the barrier on the lowest free path found, in meV per formula unit": {"r²SCAN+rVV10": 7.7, "r²SCAN": 7.3, "PBEsol": 6.2, "LDA": 7.3, "HSE06": 6.8, "methods_agree_on_the_sign": "yes"}, "the polarisation that reverses by the layered hexagonal structure, in μC/cm²": {"r²SCAN+rVV10": 5.5, "r²SCAN": 5.4, "PBEsol": 5.8, "LDA": 6.1, "methods_agree_on_the_sign": "yes"}}, "r²SCAN+rVV10_structure_at_the_top_by_the_layered_hexagonal_structure": {"cell_A": [[9.586, 0.0, 0.0], [0.0, 11.069, 0.0], [0.0, 0.0, 9.24]], "fractional_positions": {"Al": "0.9969 0.0084 0.9734; 0.1561 0.2551 0.9716; 0.9999 0.1649 0.2221; 0.1655 0.4121 0.2214; 0.9972 0.0012 0.4684; 0.9909 0.1664 0.7203; 0.9999 0.4976 0.9725; 0.1634 0.9238 0.2200; 0.9942 0.5015 0.4682; 0.1602 0.7521 0.4724; 0.9947 0.6672 0.7227; 0.1590 0.9195 0.7216; 0.3285 0.1712 0.2185; 0.4990 0.4074 0.2274; 0.5055 0.2469 0.4737; 0.3307 0.4957 0.9710; 0.5027 0.7419 0.9690; 0.5006 0.9221 0.2218; 0.5042 0.7499 0.4724; 0.5061 0.9166 0.7194; 0.8369 0.2510 0.9772; 0.6668 0.1616 0.2203; 0.8314 0.2486 0.4648; 0.6735 0.1610 0.7237; 0.8357 0.7499 0.9701; 0.8389 0.9216 0.2197; 0.6722 0.4990 0.4674; 0.8390 0.9188 0.7217", "Ga": "0.1572 0.2488 0.4711; 0.1563 0.4170 0.7181; 0.0026 0.6705 0.2180; 0.6724 0.9994 0.4703; 0.8384 0.4128 0.7174; 0.6733 0.5032 0.9739; 0.8358 0.7509 0.4702; 0.6774 0.6723 0.7184", "Sc": "0.1585 0.7509 0.9703; 0.3326 0.0004 0.9711; 0.5035 0.2528 0.9738; 0.3328 0.9980 0.4698; 0.3254 0.1696 0.7215; 0.5105 0.4173 0.7187; 0.3325 0.6634 0.2215; 0.3305 0.4935 0.4703; 0.3316 0.6714 0.7196; 0.6731 0.9931 0.9714; 0.8357 0.4135 0.2229; 0.6696 0.6701 0.2223", "N": "0.0007 0.0040 0.2231; 0.1615 0.2478 0.2131; 0.9931 0.1632 0.4705; 0.1484 0.4125 0.4588; 0.9988 0.0050 0.7190; 0.1444 0.2543 0.7306; 0.9960 0.1699 0.9724; 0.1645 0.4190 0.9811; 0.0126 0.5067 0.2208; 0.1616 0.7622 0.2187; 0.0014 0.6641 0.4808; 0.1521 0.9132 0.4693; 0.9967 0.5045 0.7199; 0.1509 0.7578 0.7242; 0.9859 0.6562 0.9600; 0.1531 0.9264 0.9726; 0.3330 0.0050 0.2230; 0.5001 0.2432 0.2209; 0.3335 0.1799 0.4736; 0.5151 0.4084 0.4770; 0.3329 0.9867 0.7191; 0.5135 0.2396 0.7255; 0.3187 0.1774 0.9673; 0.5014 0.4297 0.9690; 0.3345 0.4816 0.2273; 0.4975 0.7631 0.2267; 0.3309 0.6782 0.4722; 0.5119 0.9118 0.4737; 0.3240 0.4929 0.7153; 0.5132 0.7545 0.7149; 0.3412 0.6582 0.9704; 0.4995 0.9006 0.9679; 0.6687 0.9974 0.2159; 0.8327 0.2356 0.2276; 0.6676 0.1656 0.4676; 0.8351 0.4139 0.4635; 0.6724 0.9979 0.7264; 0.8303 0.2474 0.7147; 0.6812 0.1691 0.9762; 0.8377 0.4133 0.9771; 0.6539 0.4927 0.2329; 0.8453 0.7611 0.2142; 0.6677 0.6649 0.4643; 0.8379 0.9175 0.4705; 0.6846 0.5089 0.7092; 0.8393 0.7575 0.7261; 0.6707 0.6700 0.9770; 0.8513 0.9102 0.9712"}}, "run_times": ["one route's r²SCAN+rVV10 relaxations and elastic bands in our DFT code, with starts and steps from PET-MAD (96 atoms): 398 s on 8 vCPUs (AMD EPYC).", "a search for paths with PET-MAD, and its r²SCAN+rVV10 saddles in our DFT code, 2 runs (96 atoms): 1,672 to 4,394 s each on 16 vCPUs (AMD EPYC, Intel Xeon).", "r²SCAN+rVV10 single points in our DFT code, with a search for lower electronic states and Bader charges (96 atoms): 672 s on 8 vCPUs (Intel Xeon).", "the phases, bands and saddle relaxed again in r²SCAN, in our DFT code, with steps from PET-MAD (96 atoms): 428 s on 8 vCPUs (Intel Xeon).", "r²SCAN single points in our DFT code, with a search for lower electronic states (96 atoms): 336 s on 8 vCPUs (Intel Xeon).", "the phases, bands and saddle relaxed again in PBEsol, in our DFT code, with steps from PET-MAD (96 atoms): 407 s on 8 vCPUs (Intel Xeon).", "PBEsol single points in our DFT code, with a search for lower electronic states (96 atoms): 130 s on 8 vCPUs (Intel Xeon).", "the phases, bands and saddle relaxed again in LDA, in our DFT code, with steps from PET-MAD (96 atoms): 380 s on 8 vCPUs (AMD EPYC).", "LDA single points in our DFT code, with a search for lower electronic states (96 atoms): 59 s on 8 vCPUs (Intel Xeon).", "HSE06 single points in our DFT code, with a search for lower electronic states (96 atoms): 26 s on one H100.", "r²SCAN+rVV10 single points in our DFT code, with a search for lower electronic states and Berry phases (96 atoms): 1,625 s on 8 vCPUs (Intel Xeon).", "r²SCAN single points in our DFT code, with a search for lower electronic states and Berry phases (96 atoms): 564 s on 8 vCPUs (Intel Xeon).", "PBEsol single points in our DFT code, with a search for lower electronic states and Berry phases (96 atoms): 118 s on 8 vCPUs (Intel Xeon).", "LDA single points in our DFT code, with a search for lower electronic states and Berry phases (96 atoms): 171 s on 8 vCPUs (Intel Xeon)."]}